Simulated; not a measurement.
{"formula": "Sr4Ta2O9", "space_group": "P6_3/m", "property": "point defect", "of": {"defect": "Ta vacancy"}, "method": {"name": "r²SCAN supercell at one k-point, searched from several starting structures in PBEsol, corrected for its size, and set against HSE06's band edges", "program": "VASP 6.6.1, with our DFT code for the band edges and the permittivity, and pydefect 0.10.1 for the correction"}, "notes": ["Charges from +3 to −5 were calculated, in a supercell of 90 atoms whose images lie 10.2 Å apart. There, at one mean-value k-point, away from Γ, VASP relaxed 59 defect structures with PBEsol, and then, with r²SCAN, the best at each charge that the defect held. A relaxation stops, often at its first step in the second functional, once it is predicted to gain under 4 meV more in the first or 8 meV in the second, and that gain is counted. One that runs out of steps may have up to 50 meV left. The size correction (after Kumagai and Oba) uses a static permittivity of 15 to 24 by axis.", "The band edges are HSE06's, by our DFT code, 5.9 eV apart. Aligned by the mean electrostatic potential, HSE06's valence-band top lies 0.75 eV below r²SCAN's, and its conduction-band bottom 0.26 eV above r²SCAN's, whose gap is 4.88 eV with the supercell's settings. These values leave out spin–orbit coupling, which narrows the ground state's gap by 0.03 eV. Unless it is said below, a deep level stays put while those edges move, so its depth changes by that edge's shift.", "Only the nearest neighbours are listed, so longer bonds may be left out.", "The remaining notes are on the crystal's structure and ground state.", "In a wide-gap oxide of Ti, V, Nb, Ta, Mo or W, the gap in r²SCAN is typically 0 to 15% below the measured edge of absorption, by our tests."], "caution": "Some of these results are doubtful; see the notes after them.", "values": {"stable_charges": null, "transition_levels": null, "formation_energy_with_fermi_level_at_valence_band_top_eV": null, "formation_energy_with_fermi_level_in_mid_gap_eV": null}, "structure": {"cell": {"a": 5.885, "c": 15.69}, "sites": [["Sr", "2a", 0, 0, 0.25], ["Sr", "2b", 0, 0, 0], ["Sr", "4f", "1/3", "2/3", 0.1375], ["Ta", "4f", "1/3", "2/3", 0.6548], ["O", "6h", 0.4495, 0.04, 0.25], ["O", "12i", 0.0823, 0.3506, 0.6029]], "relaxed_in": "r²SCAN", "starting_structure": "a calculated one from the Alexandria database"}, "ground_state": {"method": "r²SCAN", "program": "our DFT code", "energy_above_hull_meV_per_atom": 7, "magnetic_order": "none"}, "notes_on_the_results": {"notes": ["The defect's levels aren't settled, since at a charge of +1, −1, −3 and −4 a run didn't finish or didn't settle.", "The study goes on without counting those runs of the defect, so none of the numbers below is settled. As the Fermi level rises through the gap, the defect's charge goes from +3 to +2, then 0, then −1, then −3, then −5. (+3/+2) lies 0.30 eV above the valence-band top and 5.59 eV below the conduction-band bottom. (+2/0) lies 1.34 eV above the valence-band top and 4.55 eV below the conduction-band bottom. It takes more than one electron at once (negative U), and there the charge +1 lies 0.17 eV higher. (0/−1) lies 2.03 eV above the valence-band top and 3.86 eV below the conduction-band bottom. (−1/−3) lies 2.75 eV above the valence-band top and 3.14 eV below the conduction-band bottom. It takes more than one electron at once (negative U), and there the charge −2 lies 0.16 eV higher. (−3/−5) lies 3.74 eV above the valence-band top and 2.15 eV below the conduction-band bottom. It takes more than one electron at once, but there the charge −4 lies 0.04 eV higher, so near that a negative U isn't shown.", "At a charge of −5, one Sr atom nearby moves 1.4 Å towards the site, and then has 6 O at 2.49 to 2.55 Å, while 3 other Sr atoms move 0.8 to 0.9 Å towards the site. At a charge of −3, one O atom nearby moves 1.4 Å, and then has 1 O at 1.50 Å, while 2 other O atoms move 0.7 to 0.8 Å. At a charge of −1, one O atom nearby moves 1.7 Å, and then has 2 O at 1.47 Å, while 2 other O atoms move 1.1 Å. At a charge of 0, with one unpaired electron and 97% of the atoms' spin on three O, one O atom nearby moves 1.7 Å, and then has 2 O at 1.37 Å, while 2 other O atoms move 1.0 to 1.1 Å. At a charge of +2, with one unpaired electron and 90% of the atoms' spin on three O, one O atom nearby moves 1.9 Å, into the empty site, and then has 2 O at 1.37 Å, while 3 other O atoms move 1.1 to 1.3 Å, and 5 atoms have between them formed 3 O–O bonds of 1.36 to 1.48 Å.", "Formation energy, not settled: 3.26 eV with the Fermi level in mid-gap (1.58 eV at the valence-band top and −9.88 eV at the conduction-band bottom), under the conditions of growth that favour the defect most, with a chemical potential, counted from the element at 0 K, of −9.64 eV for Ta, in equilibrium with O₂ gas at 1000 K and 1 bar, solid Sr₆Ta₂O₁₁ (structure by analogy) and solid Sr₅Ta₄O₁₅ from the Materials Project. Under the conditions that favour it least, it costs 9.64 eV more. Where the energy is below zero, the defect would form until it had moved the Fermi level.", "At a charge of −1 the defect can capture an electron from the conduction-band bottom, which frees 2.98 eV. Its luminescence isn't settled, since its levels aren't, so these numbers are only for information. The atoms then move, by 15.1 amu^½ Å in mass-weighted distance, and give 3.01 eV to phonons, which is more than that, so it gives off no light. Of that relaxation, 0.23 eV is the correction for the cell's size, mostly for the ions' polarisation beyond it. The motion and its forces are only those within the cell. By the forces that set off that motion, the phonons' mean energy is 27 meV, and so the Huang–Rhys factor is 110. The two states' parabolas cross 0.00 eV up, which is the classical barrier to capture without light. Any error in HSE06's gap passes into these energies. This capture is at the level (−1/−2), 2.91 eV above the valence-band top and 2.98 eV below the conduction-band bottom. That isn't among the levels above, since the state at a charge of −2 misses being stable by 0.16 eV where it comes nearest. In that state, with one unpaired electron and 95% of the atoms' spin on three O, one O atom nearby moves 1.4 Å, and then has 1 O at 1.41 Å, while 2 other O atoms move 0.7 to 0.9 Å.", "At a charge of +1, −1, −3 and −4 at least one starting structure didn't settle, or rearranged the whole cell, and is left out. At a charge of −3 or above, the vacancy's holes can bond the anions around it in many ways. So further starting structures brought those anions together, or moved one towards the empty site. The most promising new structures, if any, were also relaxed in r²SCAN, and count where it finds them clearly lower. A still lower one isn't ruled out. At a charge of −5 the correction for the cell's size is 3.8 eV. It takes the charge as a point, and hasn't been tested here at so high a charge, so what rests on that state is less sure than usual.", "The remaining notes are on the crystal's structure and ground state.", "The crystal lies 7 meV per atom above another structure of this formula, one from Alexandria in space group P2_1/c."], "on_the_method": {"known_error": "This sort of defect wasn't checked systematically, but donors' levels deeper than 0.1 eV were 0.4 eV from measured ones on average, and anion vacancies' 0.6 eV; formation energies were 0.5 eV off for Schottky and Frenkel pairs, nearly all in halides, and a like calculation of neutral oxygen vacancies was 0.8 eV off."}}, "run_times": {"this_property": ["Our DFT code, HSE06 single point with band energies (30 atoms, 32 k-points, bands at 2 k-points): 2.7 min on 16 vCPUs (AMD EPYC).", "Our DFT code, r²SCAN single point with band energies (30 atoms, 50 k-points, bands at 4 k-points): 17 s on 4 vCPUs (AMD EPYC).", "Our DFT code, r²SCAN DFPT Γ-point phonons, permittivity and Born charges with their ground state (30 atoms, 32 k-points, further k-points of its own for the field's response): 62 s on 16 vCPUs (AMD EPYC).", "pydefect, finite-size charge corrections, 59 runs: 2 to 4 s each on 4 vCPUs, summing to 2.8 min.", "Its runs, timed or not, include those on the perfect crystal, and any on an element, but not those behind its hull of competing phases."]}}